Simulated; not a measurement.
{"formula": "Ta4GeC2", "space_group": "Cmcm", "property": "Bader charges", "method": {"name": "r²SCAN, with Bader's analysis of the density", "program": "our DFT code", "known_error": "In our tests on over 100 crystals, our DFT code's and VASP's mean charges of an element differed by 0.01 e in the median, and by about 0.3 e at most, in perchlorates, where our DFT code's match a calculation with all the electrons."}, "notes": ["Sites are numbered by element in the order of the structure's list, and are given only where an element's atoms differ by 0.05 e or more.", "A Bader charge is not an oxidation state: in a salt it's usually smaller, and in an alloy it also counts how the atoms share the space.", "Our own script averages the atoms' charges, and gives any maximum of the density on a bond between two like atoms of a non-metal or metalloid to those atoms.", "Electrons between the atoms, as in an electride, count as an atom's unless the density has a maximum there.", "The values leave out spin–orbit coupling."], "values": {"mean_charges_e": {"Ta": 1.36, "Ge": -1.38, "C": -2.02}, "charges_of_unlike_sites_e": {"Ta1": 1.55, "Ta2": 1.15, "Ta3": 1.37}, "mean_basin_volumes_Å3": {"Ta": 13.4, "Ge": 18.9, "C": 11.6}}, "structure": {"cell": {"a": 3.313, "b": 10.501, "c": 11.032}, "sites": [["Ta", "4a", 0, 0, 0], ["Ta", "4c", 0, 0.4202, 0.25], ["Ta", "8f", 0, 0.2647, 0.6089], ["Ge", "4c", 0, 0.1059, 0.25], ["C", "8f", 0, 0.3632, 0.062]], "relaxed_in": "r²SCAN", "starting_structure": "a calculated one from the Alexandria database"}, "ground_state": {"method": "r²SCAN", "program": "our DFT code", "energy_above_hull_meV_per_atom": 61, "magnetic_order": "none"}, "run_times": {"this_property": ["Our DFT code, r²SCAN single point with Bader charges (14 atoms, 450 k-points): 18 s on 16 vCPUs (AMD EPYC)."]}}